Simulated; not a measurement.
{"material": "amorphous Y₀.₈Ga₀.₂O₁.₅ on monolayer MoS₂", "family": "amorphous insulators on monolayer channels", "design": {"channel": "MoS2", "host": "Y", "guest": "Ga", "share": 0.2, "nitrogen": 0}, "what": "one periodic stack of amorphous Y₀.₈Ga₀.₂O₁.₅ and monolayer MoS₂, with two interfaces", "formula": "Ga9Mo12Y37H8O73S24", "method": "A stack is periodic, with one perfect trigonal prismatic sheet of 12 formula units between the two faces of a film of the insulator. The film was melted and quenched alone by the learned potential PET-MAD, with every mass set to 25 u, and four hydrogens on each face, which extra anions balance (two H₂O in an oxide). Restraints kept it within 21 Å, the anions apart, and each hydrogen on an anion near its face. That potential, with D3's dispersion, laid the sheet on the film and set the stack's height. Then r²SCAN+rVV10 relaxed its atoms for up to about eight steps at Γ, and r²SCAN at one other k-point lined up the sheet and the film's middle by the potentials at their atoms. The insulator's edges are medians over 6 cells of the glass alone, which PET-MAD quenched and r²SCAN relaxed. They are from PBE0 with 1/ε∞ of exact exchange, in one snapshot of PET-MAD's zero-point and 300 K vibrations. The sheet is cut from the 2H crystal, as r²SCAN+rVV10 relaxes that. Its edges are the free sheet's in HSE06, each moved as spin–orbit coupling moves r²SCAN's. The code is our DFT code, but for the crystal, the spin–orbit shifts and the glass's ε∞, which are VASP's.", "check_against_measurements": {"summary": "This method failed its check, against 20 barriers for holes by photoemission on MoS₂ and WS₂ of one or more layers. A change of insulator was 1.31 eV off (root mean square), where 0.5 was allowed and predicting no change gives 1.28. The values were 1.0 eV off, and the worst, one each of TiO₂ and ZnO, 2.5 eV. Three changes of channel on silica were 0.95 eV off, against 0.57. Six conduction edges by internal photoemission were from 0.4 eV too low to 1.4 eV too high. These figures are from before hydrogen was tethered to the anions in the melt. The channel's gap, which the barrier for electrons subtracts, is unchecked, as are the density, the permittivity and the bonds.", "properties": {}}, "caveats": ["The barriers rest on the dipoles of the film's faces, which the potential and the assumed amount of hydrogen set, and the standard errors leave that out. The potential feels no long-range field, and nothing keeps a film unpolarised. So a stack's barriers are for the film's middle, between faces whose own can differ by 2 eV. An insulator that is grown on a sheet may meet it quite differently, and its screening of the sheet's gap isn't included.", "A stack has a gap if r²SCAN gives it over 0.3 eV at its one k-point. The others are averaged in, and the mean is unsound if they are the majority.", "By our own rule, a cell is partly crystallised if its cations' strongest Bragg peak is over half a perfect crystal's. Glassy ones have 0.15 to 0.4 of it, and some lie between.", "The hybrid's gaps of these glasses can miss those of real films by about 2 eV either way. Silica's is 9.9 eV against a measured 8.9 (Afanas'ev and Stesmans, 2000).", "The quick quench leaves defects in some films, such as molecules of water, or silicon with under four anions."], "this_stack": {"electron_barrier_ev": 3.418, "hole_barrier_ev": 0.028, "r2scan_gap_at_one_k_point_ev": 0.998}, "mean_of_all_stacks": {"electron_barrier_ev": 3.084, "hole_barrier_ev": 0.362, "percent_with_a_gap": 100.0}, "partly_crystallised": false, "strongest_bragg_peak_of_the_cations": 0.213, "closest_pair_across_without_hydrogen": {"atoms": "S–O", "angstrom": 2.97}, "hydrogens_on_no_anion": 0, "oxygens_with_two_or_more_hydrogens": 1, "quench_ps": 14.4, "structure_from_learned_potential": {"lattice_angstrom": [[11.0, 0.0, 0.0], [-5.5, 9.526, 0.0], [0.0, 0.0, 26.228]], "sites_fractional": [["Mo", 0.1634, 0.6789, 0.0488], ["S", 0.8297, 0.3455, 0.9897], ["S", 0.8301, 0.3459, 0.1079], ["Mo", 0.3267, 0.0093, 0.0491], ["S", 0.9969, 0.6788, 0.9893], ["S", 0.996, 0.679, 0.1077], ["Mo", 0.1626, 0.1788, 0.0481], ["S", 0.8297, 0.8461, 0.9891], ["S", 0.8291, 0.846, 0.1075], ["Mo", 0.3287, 0.5118, 0.0487], ["S", 0.996, 0.1778, 0.9891], ["S", 0.9961, 0.1785, 0.1076], ["Mo", 0.4954, 0.8459, 0.0492], ["S", 0.1635, 0.5128, 0.9891], ["S", 0.1627, 0.5119, 0.1079], ["Mo", 0.495, 0.3467, 0.0482], ["S", 0.163, 0.0118, 0.9892], ["S", 0.1617, 0.0132, 0.1078], ["Mo", 0.6622, 0.6791, 0.0484], ["S", 0.3292, 0.346, 0.9888], ["S", 0.3287, 0.3453, 0.1076], ["Mo", 0.829, 0.0123, 0.0483], ["S", 0.4939, 0.6799, 0.9906], ["S", 0.4958, 0.6788, 0.1082], ["Mo", 0.6639, 0.1782, 0.0487], ["S", 0.3291, 0.845, 0.9897], ["S", 0.3288, 0.8447, 0.1086], ["Mo", 0.8299, 0.5122, 0.0485], ["S", 0.4937, 0.1766, 0.9908], ["S", 0.4965, 0.1803, 0.1065], ["Mo", 0.9963, 0.8457, 0.0483], ["S", 0.663, 0.5119, 0.9891], ["S", 0.6625, 0.5126, 0.1075], ["Mo", 0.9968, 0.3451, 0.0485], ["S", 0.6619, 0.0116, 0.9892], ["S", 0.6634, 0.0125, 0.108], ["O", 0.5291, 0.8104, 0.2878], ["O", 0.8334, 0.3499, 0.6673], ["O", 0.6586, 0.0378, 0.8059], ["Y", 0.0358, 0.3131, 0.7273], ["Y", 0.7673, 0.2499, 0.8336], ["Y", 0.5546, 0.4731, 0.5527], ["Y", 0.7203, 0.7811, 0.3218], ["O", 0.334, 0.0116, 0.3103], ["Y", 0.267, 0.4449, 0.4919], ["Y", 0.5018, 0.1013, 0.6084], ["O", 0.8805, 0.8232, 0.458], ["O", 0.2216, 0.8219, 0.7027], ["Y", 0.5004, 0.7867, 0.5887], ["Y", 0.0513, 0.7514, 0.4001], ["O", 0.6523, 0.9801, 0.6309], ["Y", 0.7523, 0.1351, 0.3911], ["O", 0.2549, 0.6006, 0.4441], ["O", 0.7012, 0.391, 0.7922], ["O", 0.816, 0.881, 0.822], ["O", 0.1312, 0.2026, 0.4791], ["Ga", 0.5588, 0.0785, 0.4988], ["O", 0.587, 0.2656, 0.2987], ["Y", 0.1609, 0.5181, 0.8388], ["Y", 0.8218, 0.3883, 0.5834], ["O", 0.9775, 0.3387, 0.8808], ["O", 0.5089, 0.8862, 0.5046], ["O", 0.7156, 0.5068, 0.4031], ["Ga", 0.9565, 0.5441, 0.67], ["O", 0.6455, 0.3025, 0.8882], ["O", 0.9808, 0.0465, 0.5642], ["Y", 0.2158, 0.1185, 0.5442], ["O", 0.3189, 0.3564, 0.5642], ["O", 0.2522, 0.4791, 0.7693], ["Y", 0.3749, 0.749, 0.3803], ["O", 0.6135, 0.186, 0.4397], ["O", 0.5298, 0.988, 0.3658], ["Y", 0.3843, 0.0743, 0.3928], ["O", 0.6057, 0.6601, 0.89], ["O", 0.3514, 0.8666, 0.5975], ["Y", 0.5823, 0.6475, 0.7063], ["Ga", 0.3862, 0.4238, 0.7774], ["Y", 0.8024, 0.4154, 0.4521], ["O", 0.6082, 0.3545, 0.6165], ["O", 0.3669, 0.2661, 0.3792], ["Ga", 0.946, 0.8388, 0.8491], ["Y", 0.9204, 0.1825, 0.518], ["Y", 0.7601, 0.4827, 0.3255], ["O", 0.2833, 0.8678, 0.4304], ["O", 0.446, 0.3852, 0.7153], ["O", 0.8536, 0.6453, 0.8581], ["O", 0.3735, 0.6703, 0.8675], ["O", 0.9184, 0.9586, 0.2714], ["Ga", 0.2486, 0.2963, 0.3371], ["O", 0.6589, 0.7101, 0.5534], ["Y", 0.9089, 0.7253, 0.5257], ["Y", 0.1552, 0.8583, 0.6272], ["O", 0.7519, 0.4902, 0.5246], ["Y", 0.6199, 0.479, 0.8551], ["O", 0.4228, 0.1168, 0.5249], ["O", 0.5606, 0.5872, 0.7902], ["O", 0.0133, 0.3665, 0.5679], ["O", 0.9726, 0.6314, 0.6077], ["O", 0.4283, 0.0893, 0.2195], ["Y", 0.5535, 0.035, 0.285], ["Y", 0.9946, 0.0358, 0.4229], ["O", 0.5371, 0.128, 0.6932], ["O", 0.1272, 0.9749, 0.3798], ["Y", 0.0928, 0.93, 0.2954], ["O", 0.1202, 0.1722, 0.7664], ["Y", 0.2501, 0.1651, 0.6926], ["O", 0.105, 0.0016, 0.8666], ["O", 0.2961, 0.0923, 0.6215], ["O", 0.2901, 0.0591, 0.7715], ["Ga", 0.9129, 0.0967, 0.3065], ["Y", 0.2945, 0.6766, 0.7201], ["O", 0.7898, 0.0265, 0.4602], ["Y", 0.2067, 0.4468, 0.6128], ["Ga", 0.1953, 0.8695, 0.7673], ["O", 0.574, 0.7289, 0.3947], ["O", 0.1246, 0.2569, 0.6617], ["O", 0.3013, 0.4771, 0.3578], ["Ga", 0.2164, 0.1328, 0.8193], ["Y", 0.9281, 0.9519, 0.7482], ["O", 0.1516, 0.6568, 0.3549], ["O", 0.8632, 0.1058, 0.7165], ["O", 0.1743, 0.6975, 0.795], ["O", 0.1269, 0.8767, 0.5422], ["O", 0.8605, 0.3806, 0.3689], ["O", 0.4853, 0.5137, 0.4767], ["O", 0.9184, 0.728, 0.3261], ["Y", 0.9158, 0.5841, 0.7858], ["Y", 0.6367, 0.0097, 0.7168], ["Y", 0.5109, 0.4976, 0.3926], ["Y", 0.6597, 0.7988, 0.4718], ["O", 0.049, 0.9678, 0.6759], ["Ga", 0.4068, 0.1897, 0.2778], ["Y", 0.0856, 0.4462, 0.3842], ["O", 0.9633, 0.4069, 0.7889], ["O", 0.7624, 0.8352, 0.6906], ["O", 0.8284, 0.9819, 0.3653], ["Y", 0.6426, 0.3505, 0.7033], ["O", 0.1705, 0.8775, 0.2199], ["O", 0.0112, 0.8201, 0.7811], ["O", 0.3021, 0.6096, 0.5497], ["O", 0.111, 0.5183, 0.6795], ["O", 0.6125, 0.5596, 0.3155], ["O", 0.5136, 0.7875, 0.7459], ["O", 0.9515, 0.3225, 0.4515], ["O", 0.7753, 0.1392, 0.2984], ["O", 0.3643, 0.316, 0.834], ["Y", 0.8922, 0.0229, 0.6383], ["O", 0.4114, 0.6282, 0.6554], ["O", 0.2494, 0.2038, 0.278], ["Y", 0.5923, 0.804, 0.8265], ["O", 0.0067, 0.6379, 0.473], ["O", 0.0564, 0.2266, 0.3498], ["Y", 0.2502, 0.7609, 0.5062], ["O", 0.7092, 0.1837, 0.5442], ["O", 0.8399, 0.5799, 0.7099], ["H", 0.2698, 0.9538, 0.2135], ["H", 0.4763, 0.7354, 0.2641], ["H", 0.1233, 0.8497, 0.1875], ["H", 0.4671, 0.1399, 0.1879], ["H", 0.9804, 0.3087, 0.9151], ["H", 0.6057, 0.2547, 0.9199], ["H", 0.4157, 0.6429, 0.8943], ["H", 0.6662, 0.7032, 0.9189]]}, "structure_after_r2scan": {"lattice_angstrom": [[11.0, 0.0, 0.0], [-5.5, 9.526, 0.0], [0.0, 0.0, 26.228]], "sites_fractional": [["Mo", 0.1608, 0.6838, 0.0499], ["S", 0.8278, 0.3506, 0.9903], ["S", 0.8274, 0.3506, 0.1096], ["Mo", 0.3254, 0.0155, 0.0501], ["S", 0.9944, 0.6836, 0.99], ["S", 0.9935, 0.6837, 0.1091], ["Mo", 0.161, 0.1837, 0.0496], ["S", 0.8275, 0.8505, 0.99], ["S", 0.8274, 0.8504, 0.1092], ["Mo", 0.3271, 0.5171, 0.0502], ["S", 0.9941, 0.1833, 0.9904], ["S", 0.9941, 0.1833, 0.1093], ["Mo", 0.4936, 0.8508, 0.0504], ["S", 0.161, 0.5173, 0.9904], ["S", 0.1603, 0.517, 0.1096], ["Mo", 0.4937, 0.3517, 0.0493], ["S", 0.1608, 0.0169, 0.9899], ["S", 0.1598, 0.0173, 0.1093], ["Mo", 0.6604, 0.6838, 0.0497], ["S", 0.3269, 0.3513, 0.9898], ["S", 0.3274, 0.3502, 0.1094], ["Mo", 0.8271, 0.0168, 0.0497], ["S", 0.4926, 0.6845, 0.9913], ["S", 0.4942, 0.6838, 0.1098], ["Mo", 0.6619, 0.1841, 0.0497], ["S", 0.327, 0.85, 0.9903], ["S", 0.3268, 0.85, 0.1098], ["Mo", 0.8271, 0.5166, 0.0496], ["S", 0.4919, 0.1818, 0.9912], ["S", 0.4946, 0.1853, 0.1079], ["Mo", 0.9941, 0.8507, 0.0495], ["S", 0.661, 0.5172, 0.9899], ["S", 0.6603, 0.5171, 0.1091], ["Mo", 0.9939, 0.3504, 0.05], ["S", 0.6602, 0.0166, 0.9901], ["S", 0.6614, 0.0178, 0.1096], ["O", 0.5338, 0.8108, 0.2868], ["O", 0.8334, 0.3469, 0.6671], ["O", 0.6612, 0.0392, 0.8052], ["Y", 0.0353, 0.31, 0.7256], ["Y", 0.7677, 0.2511, 0.8325], ["Y", 0.5548, 0.4723, 0.5523], ["Y", 0.7215, 0.7802, 0.3215], ["O", 0.3354, 0.012, 0.3115], ["Y", 0.2695, 0.4436, 0.4909], ["Y", 0.4995, 0.0995, 0.6075], ["O", 0.8803, 0.8217, 0.458], ["O", 0.2243, 0.8232, 0.7026], ["Y", 0.4989, 0.7844, 0.5874], ["Y", 0.0509, 0.7497, 0.3999], ["O", 0.6523, 0.9738, 0.6312], ["Y", 0.7537, 0.1349, 0.3911], ["O", 0.2537, 0.599, 0.4445], ["O", 0.7028, 0.3923, 0.7918], ["O", 0.8143, 0.8774, 0.8214], ["O", 0.1306, 0.2015, 0.4789], ["Ga", 0.5591, 0.0761, 0.4985], ["O", 0.5917, 0.2653, 0.2981], ["Y", 0.162, 0.5172, 0.8367], ["Y", 0.821, 0.3859, 0.5831], ["O", 0.9778, 0.3437, 0.8813], ["O", 0.5085, 0.8838, 0.5041], ["O", 0.7192, 0.5082, 0.4028], ["Ga", 0.9579, 0.5408, 0.6694], ["O", 0.6468, 0.3044, 0.8894], ["O", 0.9803, 0.0432, 0.5638], ["Y", 0.2141, 0.1157, 0.5437], ["O", 0.3191, 0.3549, 0.563], ["O", 0.2528, 0.4789, 0.7678], ["Y", 0.375, 0.7465, 0.3811], ["O", 0.6126, 0.1841, 0.4396], ["O", 0.5298, 0.9859, 0.3661], ["Y", 0.3866, 0.0721, 0.394], ["O", 0.6045, 0.6577, 0.8914], ["O", 0.3512, 0.8645, 0.5981], ["Y", 0.5793, 0.6447, 0.7053], ["Ga", 0.3841, 0.4209, 0.7766], ["Y", 0.8031, 0.4143, 0.4521], ["O", 0.608, 0.3533, 0.6161], ["O", 0.3728, 0.265, 0.376], ["Ga", 0.9466, 0.8381, 0.8479], ["Y", 0.9205, 0.1808, 0.5177], ["Y", 0.7635, 0.4823, 0.325], ["O", 0.2823, 0.8647, 0.4303], ["O", 0.4473, 0.3831, 0.7154], ["O", 0.8531, 0.6446, 0.8581], ["O", 0.3742, 0.6665, 0.8671], ["O", 0.9219, 0.9594, 0.2709], ["Ga", 0.2488, 0.296, 0.3371], ["O", 0.6585, 0.7088, 0.5536], ["Y", 0.9091, 0.7229, 0.5251], ["Y", 0.1541, 0.8565, 0.6269], ["O", 0.752, 0.4885, 0.5246], ["Y", 0.6197, 0.4786, 0.8522], ["O", 0.4212, 0.1123, 0.5244], ["O", 0.5582, 0.5854, 0.7897], ["O", 0.0105, 0.362, 0.5689], ["O", 0.9739, 0.6284, 0.6075], ["O", 0.4279, 0.0876, 0.2207], ["Y", 0.554, 0.0329, 0.2858], ["Y", 0.9934, 0.0334, 0.4231], ["O", 0.5389, 0.1289, 0.6921], ["O", 0.1281, 0.9745, 0.3805], ["Y", 0.0951, 0.9313, 0.2967], ["O", 0.1197, 0.1707, 0.7665], ["Y", 0.2509, 0.1641, 0.6919], ["O", 0.1032, 0.0014, 0.8674], ["O", 0.2955, 0.0907, 0.6209], ["O", 0.2918, 0.0584, 0.7728], ["Ga", 0.9134, 0.0953, 0.3066], ["Y", 0.2957, 0.6765, 0.7184], ["O", 0.7891, 0.0242, 0.46], ["Y", 0.2074, 0.445, 0.6118], ["Ga", 0.1971, 0.8693, 0.7669], ["O", 0.5759, 0.7274, 0.3941], ["O", 0.1326, 0.2603, 0.6621], ["O", 0.3022, 0.4753, 0.3598], ["Ga", 0.2155, 0.1316, 0.8193], ["Y", 0.928, 0.9497, 0.7467], ["O", 0.1524, 0.6548, 0.3552], ["O", 0.8638, 0.1011, 0.7142], ["O", 0.1747, 0.696, 0.7947], ["O", 0.1266, 0.874, 0.5423], ["O", 0.8604, 0.3786, 0.3689], ["O", 0.4882, 0.5145, 0.476], ["O", 0.9208, 0.7284, 0.3261], ["Y", 0.9183, 0.5837, 0.7853], ["Y", 0.6374, 0.0107, 0.7157], ["Y", 0.5143, 0.4974, 0.3918], ["Y", 0.6601, 0.7962, 0.4715], ["O", 0.0498, 0.9662, 0.6758], ["Ga", 0.4091, 0.1917, 0.2811], ["Y", 0.0853, 0.445, 0.3844], ["O", 0.9631, 0.4046, 0.788], ["O", 0.7635, 0.8268, 0.6902], ["O", 0.8298, 0.9807, 0.365], ["Y", 0.6431, 0.3509, 0.7019], ["O", 0.1731, 0.8769, 0.2208], ["O", 0.0127, 0.8197, 0.7812], ["O", 0.3032, 0.6075, 0.549], ["O", 0.1122, 0.5167, 0.6789], ["O", 0.6148, 0.5583, 0.3146], ["O", 0.5151, 0.7881, 0.7451], ["O", 0.9483, 0.3181, 0.451], ["O", 0.7754, 0.1369, 0.2984], ["O", 0.364, 0.3155, 0.8339], ["Y", 0.8842, 0.0114, 0.6367], ["O", 0.411, 0.6264, 0.6545], ["O", 0.252, 0.2061, 0.2774], ["Y", 0.5922, 0.8044, 0.8251], ["O", 0.006, 0.6349, 0.4726], ["O", 0.0569, 0.2265, 0.3494], ["Y", 0.2485, 0.7576, 0.5057], ["O", 0.7083, 0.1806, 0.5441], ["O", 0.8435, 0.578, 0.7098], ["H", 0.2728, 0.9557, 0.215], ["H", 0.4776, 0.7324, 0.2647], ["H", 0.1243, 0.8566, 0.1888], ["H", 0.4712, 0.1434, 0.1907], ["H", 0.9826, 0.3068, 0.9141], ["H", 0.5824, 0.2386, 0.9139], ["H", 0.4211, 0.6379, 0.8918], ["H", 0.6845, 0.7082, 0.9134]]}, "definitions": "The barrier for holes is the channel's valence edge less the insulator's, and that for electrons is the insulator's conduction edge less the channel's. By our own rule, the glass's valence edge passes over one filled level for every 20 anions, which in oxides usually puts it 0.2 to 0.7 eV under the highest, and with nitrogen can put it further. Its conduction edge passes over up to as many empty levels that are spread over fewer than ten atoms.", "run_times": ["r²SCAN and HSE06 on the channel in our DFT code, 2 runs (3 to 12 atoms): 8 to 30 s each on 16 vCPUs (AMD EPYC, Intel Xeon).", "melt, quench and vibrations of the glass with PET-MAD, 6 runs (100 atoms): 1,269 to 1,953 s each on 4 vCPUs (AMD EPYC).", "r²SCAN relaxation of the glass in our DFT code, 6 runs (100 atoms): 99 to 642 s each on 16 vCPUs (AMD EPYC, Intel Xeon).", "levels of the glass in our DFT code, once with HSE06 and twice with dielectric-dependent PBE0, 6 runs (100 atoms): 203 to 307 s each on 16 vCPUs (AMD EPYC).", "melt and quench of the film with PET-MAD, 16 runs (127 atoms): 789 to 1,970 s each on 4 vCPUs (AMD EPYC, Intel Xeon).", "relaxation of the sheet on the film with PET-MAD and D3, 16 runs (163 atoms): 282 to 699 s each on 4 vCPUs (AMD EPYC, Intel Xeon).", "r²SCAN+rVV10 relaxation of the stack in our DFT code, 16 runs (163 atoms): 71 to 140 s each on 16 vCPUs (AMD EPYC)."]}